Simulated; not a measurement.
{"formula": "Er2HfS5", "space_group": "Pnma", "property": "band gap", "method": {"name": "HSE06, without phonons or spin–orbit coupling, but for the values that name the coupling", "program": "our DFT code", "known_error": "In our tests on six semiconductors with 4f electrons in the core, HSE06's gap was narrower than the measured one, mostly an edge of absorption, by 0.35 eV on average and by up to 0.6."}, "notes": ["Real 4f levels can lie within the gap, and absorb light below it.", "The remaining notes are on the crystal's structure and ground state.", "Er is calculated as trivalent, with its 4f electrons held in the core, so their moment and levels are left out. Its PAW file is pslibrary's, regenerated with an added f projector that was set by agreement with VASP.", "The ground state's values with spin–orbit coupling are our DFT code's without it, plus the changes that VASP finds in r²SCAN, since our DFT code can't add it with our PAW files that hold 4f electrons in the core."], "structure": {"cell": {"a": 11.498, "b": 7.657, "c": 7.207}, "sites": [["Er", "8d", 0.1793, 0.003, 0.0191], ["Hf", "4c", 0.4951, 0.25, 0.0757], ["S", "4c", 0.2078, 0.25, 0.3081], ["S", "4c", 0.3193, 0.25, 0.8299], ["S", "4c", 0.497, 0.25, 0.4485], ["S", "8d", 0.0956, 0.036, 0.6598]], "relaxed_in": "r²SCAN", "starting_structure": "a calculated one from the Materials Project"}, "values": {"band_gap_eV": 2.07, "gap_type": "direct", "valence_top_at": "Γ", "conduction_bottom_at": "Γ", "least_direct_gap_eV": 2.07, "band_gap_with_spin_orbit_eV": 2.02, "least_direct_gap_with_spin_orbit_eV": 2.02}, "ground_state": {"method": "r²SCAN", "program": "our DFT code", "energy_above_hull_meV_per_atom": 25, "band_gap_eV": 1.59, "band_gap_with_spin_orbit_eV": 1.54, "magnetic_order_without_4f_moments": "none"}, "notes_on_the_results": {"notes": ["The gap with spin–orbit coupling is HSE06's, less the 0.05 eV that the coupling takes from the gap in VASP's r²SCAN on this structure. That is only an estimate. The least direct gap with it is estimated in the same way. The coupling can't be added in our DFT code, since our PAW files with 4f electrons in the core are only scalar-relativistic."]}, "run_times": {"this_property": ["Our DFT code, HSE06 single point with band energies (32 atoms, 18 k-points, bands at 3 k-points): 5.2 min on 32 vCPUs (AMD EPYC)."]}}